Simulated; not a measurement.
{"formula": "Sr2SnIrO6", "space_group": "P2_1/c", "property": "Bader charges", "method": {"name": "r²SCAN, with Bader's analysis of the density", "program": "our DFT code", "known_error": "In our tests on over 100 crystals, our DFT code's and VASP's mean charges of an element differed by 0.01 e in the median, and by about 0.3 e at most, in perchlorates, where our DFT code's match a calculation with all the electrons."}, "notes": ["A Bader charge is not an oxidation state: in a salt it's usually smaller, and in an alloy it also counts how the atoms share the space.", "Our own script averages the atoms' charges, and gives any maximum of the density on a bond between two like atoms of a non-metal or metalloid to those atoms.", "The values leave out spin–orbit coupling.", "The remaining notes are on the crystal's structure and ground state.", "The ground state's band edges weren't searched for again with spin–orbit coupling, so its gap with that may be too wide. The ground state's two gaps alone don't show whether spin–orbit coupling has inverted the bands.", "With spin–orbit coupling a gap in r²SCAN is usually too narrow, unless the bands are inverted, so it needn't be nearer the real one than the gap without.", "The magnetic orders were compared without spin–orbit coupling, which is strong on Ir, and can change which is lowest.", "r²SCAN can choose the wrong magnetic order, or give one to a crystal that really has none."], "caution": "The crystal's structure or ground state is in some doubt; see the notes after the results.", "structure": {"cell": {"a": 5.648, "b": 5.691, "c": 9.754, "beta": 125.1}, "sites": [["Sr", "4e", 0.2568, 0.0312, 0.7506], ["Sn", "2a", 0, 0, 0], ["Ir", "2d", 0.5, 0, 0.5], ["O", "4e", 0.1877, 0.016, 0.2542], ["O", "4e", 0.2493, 0.7089, 0.033], ["O", "4e", 0.3231, 0.2111, 0.036]], "relaxed_in": "r²SCAN", "starting_structure": "a calculated one from the Alexandria database"}, "values": {"mean_charges_e": {"Sr": 1.62, "Sn": 2.56, "Ir": 1.78, "O": -1.26}, "mean_basin_volumes_Å3": {"Sr": 15.6, "Sn": 9.6, "Ir": 12.2, "O": 12.6}}, "ground_state": {"method": "r²SCAN", "program": "our DFT code", "energy_above_hull_meV_per_atom": 56, "magnetic_order": "antiferromagnetic"}, "notes_on_the_results": {"notes": ["The remaining notes are on the crystal's structure and ground state.", "Without a U, the gap in r²SCAN of a compound with moments on an open d shell can be several times too narrow."]}, "run_times": {"this_property": ["Our DFT code, r²SCAN single point with Bader charges (40 atoms, 80 k-points, spin-polarised): 61 s on 16 vCPUs (AMD EPYC)."]}}